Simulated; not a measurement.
{"formula": "Na2AgNiF6", "space_group": "P2_1/c", "property": "band gap", "method": {"name": "HSE06, without phonons or spin–orbit coupling", "program": "dft", "known_error": "In our tests on 44 magnetic insulators of 3d metals, HSE06 missed the measured gap, mostly an edge of absorption, by 0.7 eV on average, and was usually too wide."}, "notes": ["The least direct gap is taken within one spin.", "HSE06's band edges were sought on its k-mesh, at points where the ground state's bands lie at or near their edges, and where its own levels pointed to a narrower gap. So a place that symmetry doesn't fix is usually taken from those bands, and is only rough.", "HSE06 can hold up moments and open a false gap in a compound that is really a metal, as many with one d electron or a mixed valence are.", "Coordinates of k are in the reciprocal axes of the conventional cell.", "The remaining notes are on the crystal's structure and ground state.", "r²SCAN+U can choose the wrong magnetic order, or give one to a crystal that really has none."], "caution": "The crystal's structure or ground state is in some doubt; see the notes after the results.", "structure": {"cell": {"a": 5.342, "b": 5.634, "c": 9.889, "beta": 122.68}, "sites": [["Na", "4e", 0.2222, 0.061, 0.7442], ["Ag", "2a", 0, 0, 0], ["Ni", "2d", 0.5, 0, 0.5], ["F", "4e", 0.1435, 0.1942, 0.4413], ["F", "4e", 0.2305, 0.7125, 0.4187], ["F", "4e", 0.4138, 0.0665, 0.2846]], "relaxed_in": "r²SCAN+U (U = 2.4 eV on Ni)", "starting_structure": "a calculated one from the Alexandria database"}, "values": {"band_gap_eV": 1.8, "gap_type": "indirect", "valence_top_at": "Γ", "conduction_bottom_at": "zone-boundary point k = (0, 0.5, 0.5)", "least_direct_gap_eV": 2.04, "least_direct_gap_at": "near k = (0, 0.42, 0)", "sizes_of_the_largest_moments_within_atomic_spheres_μB": {"Ni": 1.71, "Ag": 0.6}}, "ground_state": {"method": "r²SCAN+U", "program": "dft", "energy_above_hull_meV_per_atom": 15, "band_gap_eV": 0.42, "magnetic_order": "ferrimagnetic", "kind_of_order_is_decided_in_this_method": false}, "notes_on_the_results": {"notes": ["Both edges belong to the majority spin.", "The remaining notes are on the crystal's structure and ground state.", "The magnetic order is undecided, since the lowest states are too close to rank with confidence.", "The gap depends on the order: in r²SCAN+U and on the same k-points, another state, with opposed spins and no net moment, has a gap that is 0.22 eV wider."]}, "run_times": {"this_property": ["HSE06 single point with band energies (20 atoms, 36 k-points, bands at 8 k-points, spin-polarised): 86 s on 16 vCPUs (Intel Xeon)."]}}